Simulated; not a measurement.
{"formula": "PbS", "space_group": "P6_3mc", "property": "effective masses", "method": {"name": "r²SCAN+rVV10 without spin–orbit coupling or phonons, as the bare bands' conductivity masses, averaged over each edge's carriers at 300 K", "program": "The DFT code and BoltzTraP2 26.3.1"}, "notes": ["A carrier's mass is the harmonic mean over directions.", "The distance to the next band is the least at one k-point, among the states within 0.1 eV of the edge.", "Spin–orbit coupling on its heavy atoms can change the masses markedly.", "Coordinates of k are in the reciprocal axes of the conventional cell.", "The remaining notes are on the crystal's structure and ground state.", "The ground state's two gaps alone don't show whether spin–orbit coupling has inverted the bands.", "Without spin–orbit coupling, the gap in r²SCAN+rVV10 of a compound of Pb, Bi or Po can be far wider than the real one, as it is in PbTe and Bi₂Te₃.", "With spin–orbit coupling a gap in r²SCAN+rVV10 is usually too narrow, unless the bands are inverted, so it needn't be nearer the real one than the gap without."], "caution": "Some of these results are doubtful; see the notes after them.", "values": {"electron_mass_mₑ": 0.23, "electron_masses_by_direction_mₑ": {"in the ab plane": 0.26, "along c": 0.18}, "electron_density_of_states_mass_mₑ": 0.58, "effective_density_of_conduction_states_at_300_K_per_cm3": 1.1e+19, "conduction_bottom_at": "M", "distance_to_the_next_conduction_band_eV": 1.79, "hole_mass_mₑ": 0.37, "hole_masses_by_direction_mₑ": {"in the ab plane": 0.62, "along c": 0.21}, "hole_density_of_states_mass_mₑ": 0.86, "effective_density_of_valence_states_at_300_K_per_cm3": 2e+19, "valence_top_at": "near k = (0.04, 0, 0)", "distance_to_the_next_valence_band_eV": 1.67}, "measured": ["Measured on PbS (Fm-3m): electron mass 0.1 m_e.", "Measured on PbS (halite, Fm-3m): electron mass 0.16 m_e (density-of-states).", "Measured on PbS (halite, Fm-3m): electron mass 0.16 m_e.", "Measured on PbS (Fm-3m): hole mass 0.1 m_e (approximate).", "Measured on PbS (Fm-3m): hole mass 0.1 m_e.", "Measured on PbS (halite, Fm-3m): hole mass 0.1 m_e (density-of-states)."], "structure": {"cell": {"a": 4.085, "c": 7.473}, "sites": [["Pb", "2a", 0, 0, 0], ["S", "2b", "1/3", "2/3", 0.2136]], "relaxed_in": "r²SCAN+rVV10", "starting_structure": "a calculated one from the Open Quantum Materials Database"}, "ground_state": {"method": "r²SCAN+rVV10", "program": "dft", "energy_above_hull_meV_per_atom": 65, "magnetic_order": "none"}, "notes_on_the_results": {"notes": ["The remaining notes are on the crystal's structure and ground state.", "The crystal lies 65 meV per atom above another structure of this formula, a measured one (COD 9013402) in space group Fm-3m."], "on_the_method": {"known_error": "Spin–orbit coupling takes much of this crystal's gap, so these masses can be far off, which our tests don't cover."}}, "run_times": {"this_property": ["r²SCAN+rVV10 single point with band energies, 7 runs (4 atoms, 320 k-points): from 5 s (bands at 56 k-points) to 13 s (bands at 320 k-points) on 4 vCPUs (AMD EPYC), summing to 53 s.", "BoltzTraP2, band interpolation and Boltzmann transport (4 atoms, 3 bands, 512 irreducible k-points): 49 s on 4 vCPUs (AMD EPYC).", "Together these used 6.8 vCPU-minutes."]}}